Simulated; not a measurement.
{"formula": "Ti2Ni2GaBi", "space_group": "I-42d", "property": "band gap", "method": {"name": "HSE06, without phonons or spin–orbit coupling, but for the values that name the coupling", "program": "dft", "known_error": "In our tests on eight compounds of Cr, Fe, Co or Ni without moments, HSE06's gap was always wider than the measured one, by 0.5 to 2.3 eV, about as much as it lay above plain r²SCAN's."}, "notes": ["The change that spin–orbit coupling makes to the gap is from HSE06 made self-consistent with it."], "values": {"band_gap_eV": 0.59, "gap_type": "direct", "valence_top_at": "Γ", "conduction_bottom_at": "Γ", "least_direct_gap_eV": 0.59, "band_gap_with_spin_orbit_eV": 0.59, "least_direct_gap_with_spin_orbit_eV": 0.59}, "structure": {"cell": {"a": 5.861, "c": 11.673}, "sites": [["Ti", "8c", 0, 0, 0.24], ["Ni", "8d", 0.2344, 0.25, 0.125], ["Ga", "4a", 0, 0, 0], ["Bi", "4b", 0, 0, 0.5]], "relaxed_in": "r²SCAN", "starting_structure": "a calculated one from the Open Quantum Materials Database"}, "ground_state": {"method": "r²SCAN", "program": "dft", "energy_above_hull_meV_per_atom": 0, "band_gap_eV": 0.54, "band_gap_with_spin_orbit_eV": 0.53, "magnetic_order": "none"}, "notes_on_the_results": {"notes": ["The coupling changes the ground state's gap, and its direct gaps on average, by so little that the bands are taken not to be inverted by it."]}, "run_times": {"this_property": ["HSE06 single point with band energies (12 atoms, 75 k-points, bands at 5 k-points): 46 s on 16 vCPUs (AMD EPYC).", "HSE06+SOC single point with band energies (12 atoms, 75 k-points, bands at 1 k-point): 3.2 min on 32 vCPUs (AMD EPYC).", "Together these used 1.9 vCPU-hours."]}}